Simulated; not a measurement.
{"material": "Ta₂B on InGaAs₂(001)", "family": "metallic compounds on III–V and II–VI semiconductors", "design": {"semiconductor": "InGaAs2", "face": "(001)", "contact": "Ta2B"}, "name": "Ta₂B on InGaAs₂(001)", "semiconductor": "InGaAs2", "semiconductor_face": "(001)", "contact": "Ta2B", "contact_structure": "relaxed from COD 1511330", "contact_space_group": "I4/mcm", "spin": "none, so any magnetic order is left out", "terminating_element": null, "segregated_element": null, "method": "Periodic cells of alternating semiconductor and contact, each with two interfaces and its own orientation of the contact, which takes the strain. The learned potential PET-MAD chose each cell's endings and arrangement. Our DFT code then relaxed all but the semiconductor's middle in r²SCAN (PAW, 480 eV). A barrier joins r²SCAN's Fermi level to the bulk's HSE06 band edges through the electrostatic potential in that middle, with spin–orbit coupling in the valence edge. It and the interface energy are means of the cell's two interfaces. The interface energy is against the bulk semiconductor and the strained contact, whose strain energy is the learned potential's, at the chemical potentials given, which are in the middle of any range that is left free, and against the pure element for any added atoms. That with no reservoir has each cell at the potentials that favour it least, of those that the two crystals allow with the difference between the two mixed elements held as given. A relaxation has settled once its forces are under 0.12 eV/Å and the next step promises under 0.03 eV, or once they are under 0.35 eV/Å and two steps have gained under 0.03 eV.", "check_against_measurements": {"summary": "This method failed its comparison with measurements on such contacts. Against 47 published barriers of cleanly laid contacts on III–V crystals, nearly all pure metals and two on an antimony-covered face, it was 0.30 eV off (root mean square), and 0.19 eV too low on average. The difference between two contacts on one crystal was 0.22 eV off, which is worse than the 0.17 eV of predicting none, though the difference between two semiconductors under one metal did beat that. These compounds, the ordered alloys and interface energies are unchecked. So these values are this method's, and aren't known to be a real contact's.", "properties": {}}, "notes": ["arsenic's chemical potential is against its layers as r²SCAN relaxed them, which lie much further apart than in grey arsenic", "every interface is clean and at 0 K; the search lets the outer 3 to 4 Å of each crystal mix, which for a reactive metal can take up most or all of the contact, as that may be only 11 Å thick", "the search is short and can miss the lowest arrangement, and the barriers have no image lowering or band bending", "the k-mesh is shifted to leave out the zone's centre, so states at a band's very edge aren't sampled; a negative barrier means that the Fermi level lies in the band, and its size is rough", "VASP supplied the band edges' small steps from the k-mesh to the true extrema, and the spin–orbit shift", "the two mixed elements' chemical potentials differ as the energies of formation of InAs and GaAs do, or as nearly as the contact allows", "InGaAs₂ is an ordered crystal, which stands for the alloy with equal parts"], "caution": "Some of these results are doubtful; see the notes after them.", "electron_barrier_eV": -0.02, "hole_barrier_eV": 0.54, "hse06_band_gap_eV": 0.52, "interface_energy_J_per_m2": 1.44, "interface_energy_with_no_reservoir_J_per_m2": 1.9, "values_are": "means over the cells", "cells_without_a_result": 0, "barrier_standard_error_eV": 0.14, "barrier_standard_error_is": "from the difference between a cell's two interfaces", "chemical_potentials_against_the_elements_eV": {"In": -0.36, "Ga": -0.49, "As": -0.36, "Ta": -0.44, "B": -0.88}, "cells": [{"contact_face": "(110)", "contact_strains_percent": [2.5, 1.5], "area_angstrom2": 103.5, "formula": "As55B30Ga24In24Ta67", "electron_barrier_eV": 0.09, "hole_barrier_eV": 0.43, "interface_energy_J_per_m2": 1.32, "rough_electron_barriers_at_the_semiconductors_upper_and_lower_faces_from_the_field_in_its_middle_eV": [-0.01, 0.2], "k_mesh": [4, 2, 1], "largest_force_eV_per_angstrom": 0.067, "relaxation_settled": true, "thickest_mixed_layer_angstrom": 0.1, "contact_atoms": 97, "contact_atoms_over_3.6_angstrom_from_the_semiconductors": 61, "structure_from_the_learned_potential": {"lattice_angstrom": [[-8.308, 0.0, 0.0], [-4.154, -12.462, 0.0], [-4.554, -2.767, 38.525]], "species": ["Ta", "Ta", "Ta", "Ta", "Ta", "B", "B", "B", "B", "B", "B", "B", "B", "B", "B", "Ta", "Ta", "Ta", "Ta", "Ta", "Ta", "As", "Ta", "Ta", "As", "Ta", "Ta", "Ta", "Ta", "Ta", "As", "As", "As", "As", "As", "In", "In", "In", "In", "In", "In", "As", "As", "As", "As", "As", "As", "Ga", "Ga", "Ga", "Ga", "Ga", "Ga", "As", "As", "As", "As", "As", "As", "In", "In", "In", "In", "In", "In", "As", "As", "As", "As", "As", "As", "Ga", "Ga", "Ga", "Ga", "Ga", "Ga", "As", "As", "As", "As", "As", "As", "In", "In", "In", "In", "In", "In", "As", "As", "As", "As", "As", "As", "Ga", "Ga", "Ga", "Ga", "Ga", "Ga", "As", "As", "As", "As", "As", "As", "In", "In", "In", "In", "In", "In", "As", "As", "As", "As", "As", "As", "Ga", "Ga", "Ga", "Ga", "Ga", "Ga", "As", "As", "As", "As", "As", "As", "Ta", "Ta", "Ta", "Ta", "Ta", "Ta", "Ta", "Ta", "Ta", "Ta", "Ta", "Ta", "Ta", "Ta", "B", "B", "B", "B", "B", "B", "B", "B", "B", "B", "Ta", "Ta", "Ta", "Ta", "Ta", "Ta", "Ta", "Ta", "Ta", "Ta", "Ta", "Ta", "Ta", "Ta", "Ta", "Ta", "Ta", "Ta", "Ta", "Ta", "B", "B", "B", "B", "B", "B", "B", "B", "B", "B", "Ta", "Ta", "Ta", "Ta", "Ta", "Ta", "Ta", "Ta", "Ta", "Ta", "Ta", "Ta", "Ta", "Ta", "Ta"], "cartesian_positions_angstrom": [[-5.247, -8.313, -15.925], [-9.418, -10.791, -15.905], [-5.276, -3.348, -15.858], [-1.118, -0.823, -15.88], [-9.424, -5.794, -15.872], [-3.29, -9.904, -15.425], [-3.303, -4.936, -15.391], [-3.256, -6.75, -15.342], [-3.283, -1.752, -15.292], [-7.451, -12.318, -15.243], [-7.42, -9.242, -15.246], [-7.457, -2.373, -15.206], [-11.582, -11.743, -15.249], [-7.411, -7.376, -15.231], [-7.465, -4.288, -15.199], [-5.45, -10.788, -14.654], [-5.456, -5.856, -14.578], [-1.392, -3.274, -14.495], [-9.663, -8.268, -14.526], [-5.455, -0.774, -14.497], [-8.1, -10.719, -13.436], [-3.971, -2.868, -13.317], [-8.041, -0.756, -13.356], [-8.134, -5.903, -13.388], [-3.785, -7.854, -13.288], [-11.062, -10.492, -13.259], [-6.456, -8.334, -13.258], [-6.684, -3.351, -13.207], [-2.735, -5.467, -13.222], [-2.558, -0.726, -13.2], [-5.387, -11.159, -12.09], [-5.535, -5.372, -12.028], [-8.805, -8.399, -12.058], [-9.072, -3.804, -11.98], [-5.546, 0.075, -11.954], [-10.38, -6.22, -10.456], [-6.301, -2.282, -10.454], [-2.057, -1.76, -10.443], [-10.502, -10.149, -10.316], [-6.196, -9.744, -9.965], [-6.163, -6.895, -9.983], [-4.168, -2.143, -8.809], [-8.324, -1.996, -8.719], [-8.357, -6.223, -8.706], [-4.028, -6.304, -8.58], [-8.39, -10.382, -8.692], [-4.113, -10.344, -8.499], [-8.342, -8.298, -7.3], [-8.318, -4.101, -7.347], [-4.094, -8.292, -7.153], [-4.149, -4.15, -7.328], [-4.175, -0.07, -7.378], [0.003, -0.022, -7.252], [-10.334, -8.31, -5.852], [-2.074, -4.147, -5.939], [-6.248, -8.304, -5.916], [-6.238, -4.148, -5.953], [-6.21, -0.008, -5.925], [-2.111, -0.008, -5.943], [-10.385, -10.385, -4.323], [-2.077, -6.231, -4.323], [-6.231, -10.385, -4.323], [-6.231, -6.231, -4.323], [-6.231, -2.077, -4.323], [-2.077, -2.077, -4.323], [-8.308, -10.385, -2.726], [-8.308, -6.231, -2.726], [-4.154, -10.385, -2.726], [-4.154, -6.231, -2.726], [-4.154, -2.077, -2.726], [-8.308, -2.077, -2.726], [-8.308, -8.308, -1.363], [-8.308, -4.154, -1.363], [-4.154, -8.308, -1.363], [-4.154, -4.154, -1.363], [-4.154, 0.0, -1.363], [0.0, 0.0, -1.363], [-10.385, -8.308, 0.0], [-2.077, -4.154, 0.0], [-6.231, -8.308, 0.0], [-6.231, -4.154, 0.0], [-6.231, 0.0, 0.0], [-2.077, 0.0, 0.0], [-10.385, -10.385, 1.597], [-2.077, -6.231, 1.597], [-6.231, -10.385, 1.597], [-6.231, -6.231, 1.597], [-6.231, -2.077, 1.597], [-2.077, -2.077, 1.597], [-8.308, -10.385, 3.195], [-8.308, -6.231, 3.195], [-4.154, -10.385, 3.195], [-4.154, -6.231, 3.195], [-4.154, -2.077, 3.195], [-8.308, -2.077, 3.195], [-8.308, -8.308, 4.557], [-8.308, -4.154, 4.557], [-4.154, -8.308, 4.557], [-4.154, -4.154, 4.557], [-4.154, 0.0, 4.557], [0.0, 0.0, 4.557], [-10.402, -8.314, 5.97], [-2.088, -4.16, 5.949], [-6.215, -8.309, 5.906], [-6.219, -4.13, 5.932], [-6.234, -0.014, 5.92], [-2.076, -0.025, 5.903], [-6.2, -10.401, 7.467], [-6.178, -6.227, 7.485], [-2.066, -2.068, 7.544], [-10.433, -10.433, 7.551], [-6.179, -2.058, 7.562], [-2.134, -6.222, 7.58], [-8.273, -10.367, 9.038], [-8.259, -6.305, 9.056], [-8.278, -2.094, 9.124], [-4.226, -10.546, 9.186], [-4.111, -2.039, 9.194], [-4.225, -6.177, 9.254], [-4.373, -8.391, 10.363], [-8.32, -4.258, 10.427], [-8.685, -8.346, 10.476], [-8.066, -12.336, 10.529], [-0.134, -0.17, 10.775], [-4.089, -4.042, 10.79], [-6.485, -8.558, 11.923], [-6.306, -3.297, 11.925], [-1.966, -1.726, 11.978], [-10.06, -11.57, 11.965], [-9.941, -5.717, 12.035], [-3.253, -8.609, 12.583], [-4.411, -1.122, 13.107], [-8.644, -3.617, 13.179], [-4.298, -10.96, 13.192], [-4.284, -6.259, 13.218], [-8.854, -8.536, 13.193], [-7.185, -11.045, 13.28], [-7.237, -1.089, 13.352], [-7.173, -6.118, 13.342], [-3.092, -3.688, 13.403], [-5.532, -8.584, 14.414], [-5.714, -3.639, 14.475], [-1.548, -1.092, 14.486], [-9.831, -11.087, 14.513], [-9.83, -6.084, 14.592], [-3.707, -0.155, 15.138], [-7.863, -9.522, 15.144], [-7.854, -7.645, 15.164], [-3.712, -2.066, 15.175], [-7.859, -4.564, 15.186], [-7.861, -2.651, 15.19], [-12.02, -12.038, 15.209], [-3.722, -5.157, 15.247], [-3.705, -10.197, 15.301], [-3.715, -6.984, 15.325], [-5.896, -11.059, 15.807], [-5.901, -6.113, 15.838], [-5.87, -1.106, 15.825], [-1.711, -3.603, 15.877], [-10.028, -8.593, 15.866], [-8.543, -6.103, 17.129], [-4.388, -8.59, 17.13], [-8.54, -11.07, 17.088], [-8.54, -1.113, 17.109], [-4.385, -3.599, 17.115], [-7.164, -3.608, 17.31], [-3.018, -6.089, 17.365], [-7.162, -8.586, 17.29], [-11.321, -11.09, 17.336], [-3.016, -1.103, 17.295], [-5.691, -6.09, 18.586], [-9.855, -8.582, 18.555], [-5.687, -11.078, 18.555], [-5.692, -1.114, 18.556], [-1.533, -3.604, 18.585], [-7.853, -5.128, 19.242], [-3.696, -7.626, 19.255], [-7.846, -10.119, 19.207], [-12.005, -12.615, 19.228], [-3.69, -2.654, 19.234], [-7.848, -7.056, 19.239], [-3.695, -9.546, 19.25], [-7.846, -12.041, 19.209], [-7.851, -2.071, 19.229], [-3.698, -4.556, 19.252], [-10.004, -6.094, 19.929], [-5.854, -8.585, 19.901], [-9.999, -11.082, 19.891], [-1.702, -1.109, 19.884], [-5.86, -3.596, 19.901], [-8.534, -8.59, 21.114], [-4.37, -11.072, 21.158], [-4.374, -1.122, 21.108], [-8.544, -3.588, 21.165], [-4.38, -6.092, 21.189], [-7.167, -6.076, 21.354], [-3.011, -8.582, 21.375], [-7.142, -11.074, 21.313], [-7.165, -1.099, 21.34], [-3.01, -3.611, 21.376]]}, "structure_relaxed_in_r2scan": {"lattice_angstrom": [[-8.308, 0.0, 0.0], [-4.154, -12.462, 0.0], [-4.547, -2.762, 38.534]], "species": ["Ta", "Ta", "Ta", "Ta", "Ta", "B", "B", "B", "B", "B", "B", "B", "B", "B", "B", "Ta", "Ta", "Ta", "Ta", "Ta", "Ta", "As", "Ta", "Ta", "As", "Ta", "Ta", "Ta", "Ta", "Ta", "As", "As", "As", "As", "As", "In", "In", "In", "In", "In", "In", "As", "As", "As", "As", "As", "As", "Ga", "Ga", "Ga", "Ga", "Ga", "Ga", "As", "As", "As", "As", "As", "As", "In", "In", "In", "In", "In", "In", "As", "As", "As", "As", "As", "As", "Ga", "Ga", "Ga", "Ga", "Ga", "Ga", "As", "As", "As", "As", "As", "As", "In", "In", "In", "In", "In", "In", "As", "As", "As", "As", "As", "As", "Ga", "Ga", "Ga", "Ga", "Ga", "Ga", "As", "As", "As", "As", "As", "As", "In", "In", "In", "In", "In", "In", "As", "As", "As", "As", "As", "As", "Ga", "Ga", "Ga", "Ga", "Ga", "Ga", "As", "As", "As", "As", "As", "As", "Ta", "Ta", "Ta", "Ta", "Ta", "Ta", "Ta", "Ta", "Ta", "Ta", "Ta", "Ta", "Ta", "Ta", "B", "B", "B", "B", "B", "B", "B", "B", "B", "B", "Ta", "Ta", "Ta", "Ta", "Ta", "Ta", "Ta", "Ta", "Ta", "Ta", "Ta", "Ta", "Ta", "Ta", "Ta", "Ta", "Ta", "Ta", "Ta", "Ta", "B", "B", "B", "B", "B", "B", "B", "B", "B", "B", "Ta", "Ta", "Ta", "Ta", "Ta", "Ta", "Ta", "Ta", "Ta", "Ta", "Ta", "Ta", "Ta", "Ta", "Ta"], "cartesian_positions_angstrom": [[-5.288, -8.324, -15.954], [-9.462, -10.801, -15.888], [-5.311, -3.383, -15.893], [-1.122, -0.816, -15.884], [-9.434, -5.798, -15.883], [-3.3, -9.843, -15.408], [-3.299, -4.88, -15.406], [-3.258, -6.759, -15.368], [-3.277, -1.766, -15.326], [-7.474, -12.281, -15.256], [-7.441, -9.269, -15.252], [-7.458, -2.342, -15.219], [-11.592, -11.781, -15.237], [-7.428, -7.333, -15.241], [-7.467, -4.347, -15.229], [-5.446, -10.776, -14.676], [-5.448, -5.862, -14.6], [-1.385, -3.28, -14.545], [-9.674, -8.252, -14.547], [-5.46, -0.818, -14.496], [-8.086, -10.719, -13.43], [-3.962, -2.851, -13.279], [-8.058, -0.789, -13.35], [-8.159, -5.894, -13.368], [-3.787, -7.809, -13.29], [-11.072, -10.469, -13.248], [-6.462, -8.337, -13.272], [-6.676, -3.385, -13.25], [-2.73, -5.454, -13.229], [-2.573, -0.722, -13.194], [-5.355, -11.12, -12.121], [-5.63, -5.448, -12.024], [-8.817, -8.405, -12.062], [-9.046, -3.655, -12.043], [-5.528, 0.115, -11.965], [-10.357, -6.154, -10.475], [-6.305, -2.255, -10.491], [-2.098, -1.733, -10.429], [-10.497, -10.169, -10.302], [-6.176, -9.768, -9.981], [-6.144, -6.939, -9.953], [-4.195, -2.15, -8.796], [-8.335, -2.006, -8.736], [-8.349, -6.223, -8.703], [-4.003, -6.305, -8.579], [-8.377, -10.393, -8.694], [-4.108, -10.361, -8.487], [-8.344, -8.305, -7.302], [-8.309, -4.106, -7.349], [-4.077, -8.299, -7.151], [-4.148, -4.161, -7.317], [-4.181, -0.069, -7.372], [0.012, -0.046, -7.248], [-10.327, -8.31, -5.846], [-2.067, -4.147, -5.942], [-6.244, -8.303, -5.922], [-6.237, -4.151, -5.949], [-6.211, -0.008, -5.92], [-2.11, -0.008, -5.947], [-10.385, -10.385, -4.323], [-2.077, -6.231, -4.323], [-6.231, -10.385, -4.323], [-6.231, -6.231, -4.323], [-6.231, -2.077, -4.323], [-2.077, -2.077, -4.323], [-8.308, -10.385, -2.726], [-8.308, -6.231, -2.726], [-4.154, -10.385, -2.726], [-4.154, -6.231, -2.726], [-4.154, -2.077, -2.726], [-8.308, -2.077, -2.726], [-8.308, -8.308, -1.363], [-8.308, -4.154, -1.363], [-4.154, -8.308, -1.363], [-4.154, -4.154, -1.363], [-4.154, 0.0, -1.363], [0.0, 0.0, -1.363], [-10.385, -8.308, 0.0], [-2.077, -4.154, 0.0], [-6.231, -8.308, 0.0], [-6.231, -4.154, 0.0], [-6.231, 0.0, 0.0], [-2.077, 0.0, 0.0], [-10.385, -10.385, 1.597], [-2.077, -6.231, 1.597], [-6.231, -10.385, 1.597], [-6.231, -6.231, 1.597], [-6.231, -2.077, 1.597], [-2.077, -2.077, 1.597], [-8.308, -10.385, 3.195], [-8.308, -6.231, 3.195], [-4.154, -10.385, 3.195], [-4.154, -6.231, 3.195], [-4.154, -2.077, 3.195], [-8.308, -2.077, 3.195], [-8.308, -8.308, 4.557], [-8.308, -4.154, 4.557], [-4.154, -8.308, 4.557], [-4.154, -4.154, 4.557], [-4.154, 0.0, 4.557], [0.0, 0.0, 4.557], [-10.398, -8.321, 5.976], [-2.085, -4.171, 5.94], [-6.216, -8.313, 5.911], [-6.226, -4.153, 5.912], [-6.235, -0.013, 5.916], [-2.08, -0.021, 5.898], [-6.196, -10.407, 7.475], [-6.169, -6.232, 7.49], [-2.093, -2.074, 7.518], [-10.414, -10.445, 7.565], [-6.199, -2.084, 7.518], [-2.128, -6.225, 7.586], [-8.258, -10.402, 9.086], [-8.252, -6.282, 9.077], [-8.299, -2.089, 9.097], [-4.214, -10.553, 9.194], [-4.148, -2.095, 9.16], [-4.218, -6.183, 9.254], [-4.373, -8.395, 10.415], [-8.266, -4.218, 10.441], [-8.659, -8.334, 10.482], [-8.105, -12.448, 10.518], [-0.031, -0.199, 10.775], [-4.108, -4.068, 10.809], [-6.494, -8.602, 11.948], [-6.329, -3.172, 11.904], [-2.036, -1.659, 11.943], [-9.982, -11.52, 11.987], [-9.909, -5.754, 12.045], [-3.248, -8.622, 12.6], [-4.396, -1.092, 13.144], [-8.623, -3.602, 13.174], [-4.324, -10.948, 13.195], [-4.255, -6.255, 13.204], [-8.877, -8.527, 13.214], [-7.188, -11.034, 13.312], [-7.25, -1.055, 13.34], [-7.179, -6.116, 13.345], [-3.106, -3.666, 13.368], [-5.529, -8.558, 14.417], [-5.722, -3.614, 14.484], [-1.568, -1.07, 14.504], [-9.854, -11.063, 14.546], [-9.852, -6.059, 14.617], [-3.712, -0.096, 15.166], [-7.869, -9.562, 15.166], [-7.872, -7.578, 15.182], [-3.721, -2.099, 15.186], [-7.867, -4.59, 15.187], [-7.873, -2.576, 15.186], [-12.034, -12.048, 15.22], [-3.731, -5.105, 15.24], [-3.72, -10.138, 15.292], [-3.728, -7.004, 15.315], [-5.874, -11.043, 15.819], [-5.884, -6.093, 15.833], [-5.855, -1.088, 15.832], [-1.696, -3.579, 15.871], [-10.006, -8.573, 15.877], [-8.546, -6.083, 17.164], [-4.395, -8.576, 17.15], [-8.543, -11.06, 17.131], [-8.55, -1.096, 17.145], [-4.392, -3.585, 17.146], [-7.163, -3.59, 17.27], [-3.026, -6.064, 17.325], [-7.146, -8.575, 17.253], [-11.33, -11.084, 17.303], [-3.02, -1.089, 17.266], [-5.728, -6.08, 18.572], [-9.905, -8.568, 18.557], [-5.727, -11.071, 18.558], [-5.724, -1.111, 18.559], [-1.569, -3.583, 18.577], [-7.853, -5.045, 19.237], [-3.708, -7.552, 19.248], [-7.85, -10.048, 19.209], [-12.012, -12.545, 19.236], [-3.696, -2.591, 19.237], [-7.85, -7.11, 19.224], [-3.709, -9.601, 19.242], [-7.85, -12.091, 19.214], [-7.86, -2.114, 19.229], [-3.701, -4.598, 19.255], [-9.965, -6.078, 19.922], [-5.835, -8.573, 19.907], [-9.97, -11.072, 19.887], [-1.68, -1.097, 19.903], [-5.837, -3.594, 19.909], [-8.543, -8.58, 21.133], [-4.391, -11.067, 21.198], [-4.378, -1.121, 21.154], [-8.555, -3.583, 21.19], [-4.39, -6.089, 21.219], [-7.16, -6.074, 21.312], [-3.01, -8.582, 21.327], [-7.149, -11.07, 21.291], [-7.179, -1.099, 21.318], [-3.007, -3.605, 21.348]]}}, {"contact_face": "(001)", "contact_strains_percent": [1.5, 1.5], "area_angstrom2": 69.0, "formula": "As36B20Ga16In18Ta48", "electron_barrier_eV": -0.23, "hole_barrier_eV": 0.75, "interface_energy_J_per_m2": 1.36, "rough_electron_barriers_at_the_semiconductors_upper_and_lower_faces_from_the_field_in_its_middle_eV": [0.19, -0.64], "k_mesh": [4, 4, 1], "largest_force_eV_per_angstrom": 0.093, "relaxation_settled": true, "thickest_mixed_layer_angstrom": 0.0, "contact_atoms": 68, "contact_atoms_over_3.6_angstrom_from_the_semiconductors": 44, "structure_from_the_learned_potential": {"lattice_angstrom": [[8.308, 0.0, 0.0], [0.0, 8.308, 0.0], [3.784, -2.001, 39.108]], "species": ["Ta", "Ta", "Ta", "Ta", "Ta", "Ta", "Ta", "Ta", "B", "B", "B", "B", "Ta", "Ta", "Ta", "Ta", "Ta", "Ta", "Ta", "Ta", "As", "As", "As", "As", "In", "In", "In", "In", "As", "As", "As", "As", "In", "In", "Ga", "Ga", "Ga", "Ga", "As", "As", "As", "As", "In", "In", "In", "In", "As", "As", "As", "As", "Ga", "Ga", "Ga", "Ga", "As", "As", "As", "As", "In", "In", "In", "In", "As", "As", "As", "As", "Ga", "Ga", "Ga", "Ga", "As", "As", "As", "As", "In", "In", "In", "In", "As", "As", "As", "As", "Ga", "Ga", "Ga", "Ga", "As", "As", "As", "As", "Ta", "Ta", "Ta", "Ta", "Ta", "Ta", "Ta", "Ta", "B", "B", "B", "B", "Ta", "Ta", "Ta", "Ta", "Ta", "Ta", "Ta", "Ta", "B", "B", "B", "B", "Ta", "Ta", "Ta", "Ta", "Ta", "Ta", "Ta", "Ta", "B", "B", "B", "B", "Ta", "Ta", "Ta", "Ta", "Ta", "Ta", "Ta", "Ta", "B", "B", "B", "B"], "cartesian_positions_angstrom": [[1.693, 2.171, -16.245], [5.847, 6.325, -16.245], [0.258, 7.653, -16.248], [4.412, 3.499, -16.248], [4.522, 0.723, -16.248], [0.368, 4.877, -16.248], [3.078, 6.212, -16.251], [7.232, 2.058, -16.251], [6.544, 4.189, -15.248], [2.39, 0.035, -15.248], [2.391, 4.194, -14.981], [6.545, 0.039, -14.981], [7.255, 6.233, -13.858], [4.483, 4.842, -13.83], [3.1, 2.079, -13.858], [0.329, 0.688, -13.83], [5.931, 2.137, -13.82], [1.776, 6.291, -13.82], [0.286, 3.537, -13.818], [4.44, 7.691, -13.818], [2.324, 3.886, -12.04], [6.478, -0.267, -12.043], [6.434, 4.411, -12.027], [2.28, 0.257, -12.027], [4.665, 1.944, -11.341], [8.817, 6.095, -11.341], [3.743, 6.242, -11.391], [-0.413, 2.088, -11.391], [4.508, 2.062, -8.678], [0.352, 6.217, -8.678], [7.967, 2.08, -8.705], [3.814, 6.236, -8.706], [2.095, 2.199, -9.637], [6.249, 6.36, -9.636], [0.013, 0.01, -7.316], [8.303, 4.154, -7.304], [4.15, -0.0, -7.303], [4.168, 4.165, -7.316], [6.238, 8.282, -5.956], [6.233, 4.178, -5.949], [2.078, 0.023, -5.95], [2.083, 4.129, -5.957], [6.231, 6.231, -4.323], [6.231, 2.077, -4.323], [2.077, 6.231, -4.323], [2.077, 2.077, -4.323], [0.0, 6.231, -2.726], [8.308, 2.077, -2.726], [4.154, 6.231, -2.726], [4.154, 2.077, -2.726], [0.0, 0.0, -1.363], [8.308, 4.154, -1.363], [4.154, 0.0, -1.363], [4.154, 4.154, -1.363], [6.231, 8.308, 0.0], [6.231, 4.154, 0.0], [2.077, 0.0, 0.0], [2.077, 4.154, 0.0], [6.231, 6.231, 1.597], [6.231, 2.077, 1.597], [2.077, 6.231, 1.597], [2.077, 2.077, 1.597], [0.0, 6.231, 3.195], [8.308, 2.077, 3.195], [4.154, 6.231, 3.195], [4.154, 2.077, 3.195], [0.0, 0.0, 4.557], [8.308, 4.154, 4.557], [4.154, 0.0, 4.557], [4.154, 4.154, 4.557], [6.229, 8.324, 5.926], [6.234, 4.123, 5.933], [2.08, -0.026, 5.932], [2.075, 4.165, 5.927], [6.223, 6.226, 7.488], [2.076, 6.218, 7.578], [2.068, 2.072, 7.491], [6.23, 2.063, 7.582], [8.258, 6.235, 9.143], [4.104, 2.082, 9.146], [4.197, 6.223, 9.173], [8.351, 2.07, 9.177], [4.126, 0.014, 10.665], [8.28, 4.169, 10.665], [0.042, 8.301, 10.666], [4.196, 4.147, 10.666], [2.017, 6.342, 11.673], [6.171, 2.188, 11.673], [6.179, 6.354, 11.938], [2.025, 2.2, 11.938], [2.731, 0.052, 13.194], [6.886, 4.206, 13.195], [5.453, 0.183, 13.204], [1.299, 4.337, 13.204], [4.034, 5.628, 13.242], [8.188, 1.474, 13.242], [4.158, 2.911, 13.248], [8.313, 7.066, 13.248], [2.019, 2.192, 14.308], [6.173, 6.347, 14.308], [6.17, 2.189, 14.681], [2.016, 6.343, 14.681], [1.334, 0.176, 15.616], [5.488, 4.331, 15.616], [4.155, 7.032, 15.612], [8.309, 2.878, 15.612], [2.701, 4.203, 15.616], [6.855, 0.049, 15.616], [4.032, 1.5, 15.619], [8.186, 5.654, 15.619], [6.171, 2.189, 16.586], [2.017, 6.343, 16.586], [6.17, 6.344, 17.078], [2.016, 2.19, 17.078], [6.863, 4.198, 18.034], [2.709, 0.044, 18.034], [5.478, 0.182, 18.034], [1.324, 4.336, 18.034], [8.316, 7.038, 18.034], [4.162, 2.884, 18.034], [4.025, 5.652, 18.035], [8.179, 1.498, 18.035], [6.171, 6.342, 18.994], [2.017, 2.188, 18.994], [6.171, 2.189, 19.488], [2.017, 6.343, 19.488], [6.86, 0.045, 20.452], [2.706, 4.2, 20.452], [5.48, 4.333, 20.452], [1.326, 0.179, 20.452], [8.313, 2.88, 20.452], [4.159, 7.034, 20.452], [4.029, 1.5, 20.452], [8.183, 5.654, 20.452], [6.174, 2.188, 21.431], [2.019, 6.342, 21.431], [6.173, 6.343, 21.918], [2.019, 2.189, 21.918]]}, "structure_relaxed_in_r2scan": {"lattice_angstrom": [[8.308, 0.0, 0.0], [0.0, 8.308, 0.0], [3.827, -1.983, 39.063]], "species": ["Ta", "Ta", "Ta", "Ta", "Ta", "Ta", "Ta", "Ta", "B", "B", "B", "B", "Ta", "Ta", "Ta", "Ta", "Ta", "Ta", "Ta", "Ta", "As", "As", "As", "As", "In", "In", "In", "In", "As", "As", "As", "As", "In", "In", "Ga", "Ga", "Ga", "Ga", "As", "As", "As", "As", "In", "In", "In", "In", "As", "As", "As", "As", "Ga", "Ga", "Ga", "Ga", "As", "As", "As", "As", "In", "In", "In", "In", "As", "As", "As", "As", "Ga", "Ga", "Ga", "Ga", "As", "As", "As", "As", "In", "In", "In", "In", "As", "As", "As", "As", "Ga", "Ga", "Ga", "Ga", "As", "As", "As", "As", "Ta", "Ta", "Ta", "Ta", "Ta", "Ta", "Ta", "Ta", "B", "B", "B", "B", "Ta", "Ta", "Ta", "Ta", "Ta", "Ta", "Ta", "Ta", "B", "B", "B", "B", "Ta", "Ta", "Ta", "Ta", "Ta", "Ta", "Ta", "Ta", "B", "B", "B", "B", "Ta", "Ta", "Ta", "Ta", "Ta", "Ta", "Ta", "Ta", "B", "B", "B", "B"], "cartesian_positions_angstrom": [[1.684, 2.134, -16.252], [5.838, 6.288, -16.252], [0.273, 7.642, -16.255], [4.427, 3.488, -16.255], [4.497, 0.714, -16.259], [0.343, 4.869, -16.259], [3.078, 6.221, -16.262], [7.232, 2.067, -16.262], [6.537, 4.173, -15.216], [2.383, 0.018, -15.216], [2.382, 4.189, -15.036], [6.537, 0.034, -15.036], [7.258, 6.241, -13.925], [4.482, 4.822, -13.852], [3.103, 2.087, -13.925], [0.328, 0.668, -13.852], [5.935, 2.122, -13.837], [1.781, 6.277, -13.837], [0.309, 3.542, -13.843], [4.463, 7.697, -13.843], [2.318, 3.858, -12.104], [6.473, -0.295, -12.106], [6.438, 4.47, -12.077], [2.284, 0.315, -12.077], [4.659, 1.971, -11.375], [8.812, 6.121, -11.376], [3.648, 6.248, -11.425], [-0.507, 2.095, -11.425], [4.444, 2.072, -8.659], [0.29, 6.226, -8.66], [7.976, 2.081, -8.714], [3.823, 6.236, -8.714], [2.079, 2.192, -9.764], [6.233, 6.354, -9.764], [0.004, 0.003, -7.313], [8.294, 4.162, -7.307], [4.14, 0.008, -7.306], [4.158, 4.157, -7.313], [6.228, 8.29, -5.943], [6.226, 4.173, -5.936], [2.072, 0.019, -5.935], [2.074, 4.136, -5.943], [6.231, 6.231, -4.323], [6.231, 2.077, -4.323], [2.077, 6.231, -4.323], [2.077, 2.077, -4.323], [0.0, 6.231, -2.726], [8.308, 2.077, -2.726], [4.154, 6.231, -2.726], [4.154, 2.077, -2.726], [0.0, 0.0, -1.363], [8.308, 4.154, -1.363], [4.154, 0.0, -1.363], [4.154, 4.154, -1.363], [6.231, 8.308, 0.0], [6.231, 4.154, 0.0], [2.077, 0.0, 0.0], [2.077, 4.154, 0.0], [6.231, 6.231, 1.597], [6.231, 2.077, 1.597], [2.077, 6.231, 1.597], [2.077, 2.077, 1.597], [0.0, 6.231, 3.195], [8.308, 2.077, 3.195], [4.154, 6.231, 3.195], [4.154, 2.077, 3.195], [0.0, 0.0, 4.557], [8.308, 4.154, 4.557], [4.154, 0.0, 4.557], [4.154, 4.154, 4.557], [6.228, 8.318, 5.912], [6.232, 4.141, 5.913], [2.078, -0.013, 5.913], [2.074, 4.164, 5.912], [6.221, 6.23, 7.501], [2.074, 6.23, 7.547], [2.067, 2.076, 7.501], [6.228, 2.075, 7.547], [8.278, 6.262, 9.141], [4.124, 2.107, 9.141], [4.17, 6.236, 9.161], [8.324, 2.082, 9.161], [4.141, 0.03, 10.698], [8.296, 4.184, 10.698], [-0.007, 8.328, 10.692], [4.147, 4.173, 10.692], [2.055, 6.344, 11.707], [6.209, 2.19, 11.707], [6.22, 6.343, 11.863], [2.066, 2.189, 11.863], [2.767, 0.078, 13.19], [6.921, 4.232, 13.19], [5.503, 0.15, 13.182], [1.348, 4.304, 13.182], [4.095, 5.636, 13.228], [8.249, 1.481, 13.228], [4.17, 2.909, 13.229], [8.324, 7.064, 13.229], [2.057, 2.193, 14.395], [6.212, 6.347, 14.395], [6.209, 2.191, 14.636], [2.054, 6.345, 14.636], [1.371, 0.152, 15.612], [5.525, 4.306, 15.612], [4.172, 7.036, 15.608], [8.326, 2.882, 15.608], [2.74, 4.234, 15.604], [6.894, 0.079, 15.604], [4.098, 1.505, 15.612], [8.252, 5.659, 15.612], [6.215, 2.193, 16.619], [2.06, 6.347, 16.619], [6.212, 6.349, 16.943], [2.058, 2.195, 16.943], [6.901, 4.24, 18.017], [2.747, 0.086, 18.017], [5.529, 0.152, 18.024], [1.375, 4.307, 18.024], [8.328, 7.035, 18.017], [4.174, 2.881, 18.017], [4.107, 5.662, 18.018], [8.262, 1.508, 18.018], [6.213, 6.351, 19.047], [2.059, 2.197, 19.047], [6.214, 2.194, 19.367], [2.06, 6.348, 19.367], [6.911, 0.083, 20.423], [2.757, 4.237, 20.423], [5.517, 4.305, 20.403], [1.363, 0.151, 20.403], [8.324, 2.893, 20.414], [4.17, 7.047, 20.414], [4.104, 1.5, 20.413], [8.258, 5.654, 20.413], [6.216, 2.195, 21.49], [2.062, 6.35, 21.49], [6.216, 6.349, 21.802], [2.061, 2.194, 21.802]]}}, {"contact_face": "(110)", "contact_strains_percent": [5.0, -1.0], "area_angstrom2": 103.5, "formula": "As48B30Ga21In24Ta73", "electron_barrier_eV": 0.01, "hole_barrier_eV": 0.51, "interface_energy_J_per_m2": 1.25, "rough_electron_barriers_at_the_semiconductors_upper_and_lower_faces_from_the_field_in_its_middle_eV": [-0.21, 0.23], "depth_of_the_deepest_atom_whose_bonding_differs_from_the_bulks_angstrom": 4.3, "k_mesh": [4, 2, 1], "largest_force_eV_per_angstrom": 0.079, "relaxation_settled": true, "thickest_mixed_layer_angstrom": 0.2, "contact_atoms": 103, "contact_atoms_over_3.6_angstrom_from_the_semiconductors": 70, "structure_from_the_learned_potential": {"lattice_angstrom": [[-8.308, 0.0, 0.0], [-4.154, -12.462, 0.0], [-5.152, -5.792, 37.203]], "species": ["Ta", "Ta", "Ta", "Ta", "Ta", "B", "B", "B", "B", "B", "B", "B", "B", "B", "B", "Ta", "Ta", "Ta", "Ta", "Ta", "As", "Ta", "Ta", "Ta", "Ta", "Ta", "Ta", "Ta", "Ta", "Ta", "As", "As", "As", "As", "As", "In", "In", "In", "In", "In", "In", "As", "As", "As", "As", "As", "As", "Ga", "Ga", "Ga", "Ga", "Ga", "Ga", "As", "As", "As", "As", "As", "As", "In", "In", "In", "In", "In", "In", "As", "As", "As", "As", "As", "As", "Ga", "Ga", "Ga", "Ga", "Ga", "Ga", "As", "As", "As", "As", "As", "As", "In", "In", "In", "In", "In", "In", "As", "As", "As", "As", "As", "As", "Ga", "Ga", "Ga", "Ga", "Ga", "Ga", "As", "As", "As", "As", "As", "As", "In", "In", "In", "In", "In", "In", "As", "Ga", "Ga", "As", "As", "As", "As", "As", "Ta", "Ta", "Ta", "Ta", "Ga", "Ta", "Ta", "Ta", "Ta", "Ta", "Ta", "Ta", "Ta", "Ta", "Ta", "Ta", "Ta", "Ta", "Ta", "Ta", "B", "B", "B", "B", "B", "B", "B", "B", "B", "B", "Ta", "Ta", "Ta", "Ta", "Ta", "Ta", "Ta", "Ta", "Ta", "Ta", "Ta", "Ta", "Ta", "Ta", "Ta", "Ta", "Ta", "Ta", "Ta", "Ta", "B", "B", "B", "B", "B", "B", "B", "B", "B", "B", "Ta", "Ta", "Ta", "Ta", "Ta", "Ta", "Ta", "Ta", "Ta", "Ta", "Ta", "Ta", "Ta", "Ta", "Ta"], "cartesian_positions_angstrom": [[-5.135, -1.237, -15.954], [-9.295, -8.669, -15.897], [-5.129, -11.172, -15.916], [-5.136, -6.188, -15.882], [-9.268, -3.684, -15.892], [-9.579, -11.034, -15.377], [-2.815, -0.185, -15.398], [-9.516, -6.101, -15.238], [-5.404, -8.629, -15.219], [-5.387, -3.606, -15.225], [-11.193, -10.158, -15.244], [-2.86, -5.141, -15.205], [-7.017, -2.659, -15.218], [-1.24, -1.088, -15.255], [-7.036, -7.674, -15.192], [-7.242, -0.069, -14.536], [-3.12, -2.562, -14.598], [-7.359, -10.199, -14.516], [-3.091, -7.493, -14.49], [-7.275, -5.114, -14.455], [-8.837, -12.399, -12.956], [-8.64, -2.406, -13.4], [-4.537, -10.087, -13.401], [-5.788, -7.491, -13.22], [-5.752, -2.332, -13.259], [-9.909, -4.978, -13.225], [-4.479, -4.931, -13.346], [-8.683, -7.553, -13.344], [-9.991, -10.106, -13.234], [-1.999, -0.057, -13.226], [-7.955, 0.007, -12.026], [-7.072, -9.389, -12.004], [-2.92, -3.026, -12.027], [-3.164, -8.229, -11.94], [-7.172, -4.207, -11.949], [-6.091, -6.404, -10.464], [-10.254, -6.062, -10.48], [-10.362, -10.488, -10.329], [-6.222, -1.905, -10.348], [-2.194, -1.431, -10.024], [-6.344, -11.009, -10.027], [-8.206, -6.293, -8.773], [-4.043, -6.161, -8.764], [-4.15, -10.395, -8.697], [-8.307, -2.063, -8.702], [-4.266, -2.014, -8.531], [-8.405, -10.433, -8.517], [-8.274, -8.276, -7.289], [-8.276, -4.207, -7.37], [-4.118, -8.25, -7.363], [-4.125, -4.17, -7.292], [-4.247, 0.003, -7.142], [-0.016, 0.0, -7.294], [-10.371, -8.301, -5.939], [-2.033, -4.16, -5.946], [-6.184, -8.301, -5.942], [-6.222, -4.161, -5.942], [-6.318, -0.002, -5.855], [-2.094, -0.0, -5.906], [-10.385, -10.385, -4.323], [-2.077, -6.231, -4.323], [-6.231, -10.385, -4.323], [-6.231, -6.231, -4.323], [-6.231, -2.077, -4.323], [-2.077, -2.077, -4.323], [-8.308, -10.385, -2.726], [-8.308, -6.231, -2.726], [-4.154, -10.385, -2.726], [-4.154, -6.231, -2.726], [-4.154, -2.077, -2.726], [-8.308, -2.077, -2.726], [-8.308, -8.308, -1.363], [-8.308, -4.154, -1.363], [-4.154, -8.308, -1.363], [-4.154, -4.154, -1.363], [-4.154, 0.0, -1.363], [0.0, 0.0, -1.363], [-10.385, -8.308, 0.0], [-2.077, -4.154, 0.0], [-6.231, -8.308, 0.0], [-6.231, -4.154, 0.0], [-6.231, 0.0, 0.0], [-2.077, 0.0, 0.0], [-10.385, -10.385, 1.597], [-2.077, -6.231, 1.597], [-6.231, -10.385, 1.597], [-6.231, -6.231, 1.597], [-6.231, -2.077, 1.597], [-2.077, -2.077, 1.597], [-8.308, -10.385, 3.195], [-8.308, -6.231, 3.195], [-4.154, -10.385, 3.195], [-4.154, -6.231, 3.195], [-4.154, -2.077, 3.195], [-8.308, -2.077, 3.195], [-8.308, -8.308, 4.557], [-8.308, -4.154, 4.557], [-4.154, -8.308, 4.557], [-4.154, -4.154, 4.557], [-4.154, 0.0, 4.557], [0.0, 0.0, 4.557], [-10.353, -8.342, 6.022], [-2.101, -4.133, 5.874], [-6.233, -8.285, 5.972], [-6.275, -4.169, 5.949], [-6.184, -0.025, 5.919], [-2.078, -0.026, 5.926], [-6.166, -6.198, 7.612], [-6.049, -10.426, 7.492], [-10.507, -6.152, 7.515], [-2.058, -2.115, 7.561], [-6.137, -2.093, 7.579], [-10.354, -10.493, 7.605], [-8.96, -4.507, 9.304], [-4.222, -5.498, 9.378], [-4.037, -10.832, 9.364], [-8.103, -11.126, 9.465], [-4.236, -2.936, 9.469], [-7.992, -1.128, 9.53], [-8.052, -7.92, 9.594], [-4.061, -8.244, 9.607], [-10.265, -6.874, 10.347], [-6.204, -9.579, 10.368], [-1.852, -2.197, 10.377], [-10.215, -12.094, 10.425], [-6.632, -5.159, 10.401], [-8.945, -9.579, 11.694], [-4.753, -12.061, 11.756], [-3.388, -9.554, 11.902], [-7.51, -12.069, 11.916], [-3.42, -4.547, 11.941], [-8.972, -4.58, 11.836], [-4.792, -7.021, 11.835], [-4.741, -2.005, 11.856], [-7.535, -2.065, 11.992], [-7.584, -7.126, 12.073], [-10.356, -7.114, 13.1], [-6.179, -9.611, 13.104], [-2.033, -2.133, 13.099], [-10.344, -12.119, 13.121], [-6.21, -4.585, 13.071], [-5.97, -2.208, 13.868], [-5.948, -12.185, 13.825], [-10.113, -9.699, 13.802], [-5.964, -7.217, 13.869], [-1.866, -4.692, 13.859], [-8.423, -0.691, 13.847], [-8.426, -10.67, 13.811], [-4.272, -8.18, 13.837], [-8.442, -5.686, 13.877], [-4.282, -3.191, 13.854], [-8.217, -3.289, 14.533], [-4.054, -0.781, 14.527], [-4.054, -10.756, 14.502], [-8.228, -8.292, 14.529], [-4.088, -5.755, 14.506], [-6.865, -0.865, 15.886], [-6.864, -10.844, 15.872], [-11.024, -8.35, 15.865], [-6.878, -5.864, 15.864], [-2.724, -3.354, 15.886], [-5.512, -3.367, 15.881], [-1.347, -0.869, 15.878], [-9.653, -10.838, 15.87], [-5.498, -8.361, 15.881], [-9.675, -5.856, 15.877], [-4.069, -0.784, 17.244], [-4.061, -10.766, 17.233], [-8.216, -8.285, 17.23], [-4.07, -5.777, 17.226], [-8.226, -3.278, 17.241], [-4.293, -3.168, 17.919], [-8.437, -0.691, 17.922], [-8.435, -10.669, 17.916], [-4.274, -8.172, 17.915], [-8.44, -5.676, 17.901], [-5.971, -2.206, 17.926], [-5.963, -12.18, 17.925], [-10.123, -9.693, 17.919], [-5.953, -7.206, 17.911], [-1.819, -4.705, 17.909], [-6.195, -4.631, 18.562], [-2.044, -2.129, 18.578], [-10.348, -12.108, 18.588], [-6.185, -9.622, 18.574], [-10.343, -7.122, 18.566], [-4.789, -2.079, 20.029], [-4.769, -12.06, 20.031], [-8.928, -9.564, 20.019], [-4.763, -7.075, 20.022], [-8.938, -4.58, 19.998], [-3.429, -4.565, 19.831], [-7.569, -2.085, 19.878], [-7.56, -12.048, 19.878], [-3.406, -9.564, 19.874], [-7.546, -7.077, 19.813]]}, "structure_relaxed_in_r2scan": {"lattice_angstrom": [[-8.308, 0.0, 0.0], [-4.154, -12.462, 0.0], [-5.136, -5.738, 37.144]], "species": ["Ta", "Ta", "Ta", "Ta", "Ta", "B", "B", "B", "B", "B", "B", "B", "B", "B", "B", "Ta", "Ta", "Ta", "Ta", "Ta", "As", "Ta", "Ta", "Ta", "Ta", "Ta", "Ta", "Ta", "Ta", "Ta", "As", "As", "As", "As", "As", "In", "In", "In", "In", "In", "In", "As", "As", "As", "As", "As", "As", "Ga", "Ga", "Ga", "Ga", "Ga", "Ga", "As", "As", "As", "As", "As", "As", "In", "In", "In", "In", "In", "In", "As", "As", "As", "As", "As", "As", "Ga", "Ga", "Ga", "Ga", "Ga", "Ga", "As", "As", "As", "As", "As", "As", "In", "In", "In", "In", "In", "In", "As", "As", "As", "As", "As", "As", "Ga", "Ga", "Ga", "Ga", "Ga", "Ga", "As", "As", "As", "As", "As", "As", "In", "In", "In", "In", "In", "In", "As", "Ga", "Ga", "As", "As", "As", "As", "As", "Ta", "Ta", "Ta", "Ta", "Ga", "Ta", "Ta", "Ta", "Ta", "Ta", "Ta", "Ta", "Ta", "Ta", "Ta", "Ta", "Ta", "Ta", "Ta", "Ta", "B", "B", "B", "B", "B", "B", "B", "B", "B", "B", "Ta", "Ta", "Ta", "Ta", "Ta", "Ta", "Ta", "Ta", "Ta", "Ta", "Ta", "Ta", "Ta", "Ta", "Ta", "Ta", "Ta", "Ta", "Ta", "Ta", "B", "B", "B", "B", "B", "B", "B", "B", "B", "B", "Ta", "Ta", "Ta", "Ta", "Ta", "Ta", "Ta", "Ta", "Ta", "Ta", "Ta", "Ta", "Ta", "Ta", "Ta"], "cartesian_positions_angstrom": [[-5.066, -1.273, -15.933], [-9.269, -8.695, -15.854], [-5.086, -11.203, -15.864], [-5.084, -6.21, -15.843], [-9.194, -3.71, -15.879], [-9.5, -11.067, -15.327], [-2.811, -0.2, -15.385], [-9.444, -6.134, -15.232], [-5.342, -8.687, -15.182], [-5.288, -3.66, -15.214], [-11.186, -10.17, -15.2], [-2.857, -5.135, -15.217], [-6.966, -2.66, -15.184], [-1.164, -1.13, -15.256], [-7.033, -7.661, -15.169], [-7.194, -0.095, -14.477], [-3.038, -2.624, -14.655], [-7.317, -10.215, -14.465], [-3.024, -7.464, -14.443], [-7.236, -5.145, -14.43], [-8.908, -12.283, -13.147], [-8.57, -2.411, -13.392], [-4.524, -10.139, -13.359], [-5.77, -7.519, -13.199], [-5.607, -2.332, -13.253], [-9.882, -4.962, -13.235], [-4.425, -4.971, -13.316], [-8.656, -7.497, -13.311], [-9.975, -10.006, -13.189], [-2.074, -0.197, -13.218], [-8.072, -0.005, -12.004], [-7.181, -9.321, -11.956], [-2.924, -2.947, -12.064], [-3.314, -8.282, -11.878], [-7.035, -4.16, -11.936], [-6.025, -6.357, -10.454], [-10.203, -6.131, -10.553], [-10.426, -10.543, -10.34], [-6.227, -1.884, -10.357], [-2.224, -1.41, -10.007], [-6.408, -10.994, -10.031], [-8.176, -6.301, -8.785], [-3.972, -6.162, -8.77], [-4.198, -10.387, -8.688], [-8.321, -2.068, -8.705], [-4.284, -2.035, -8.517], [-8.466, -10.431, -8.506], [-8.281, -8.274, -7.288], [-8.274, -4.214, -7.377], [-4.116, -8.249, -7.364], [-4.123, -4.186, -7.284], [-4.273, -0.004, -7.142], [-0.031, -0.002, -7.3], [-10.375, -8.301, -5.934], [-2.028, -4.159, -5.942], [-6.188, -8.3, -5.944], [-6.224, -4.162, -5.941], [-6.339, -0.0, -5.848], [-2.111, -0.001, -5.909], [-10.385, -10.385, -4.323], [-2.077, -6.231, -4.323], [-6.231, -10.385, -4.323], [-6.231, -6.231, -4.323], [-6.231, -2.077, -4.323], [-2.077, -2.077, -4.323], [-8.308, -10.385, -2.726], [-8.308, -6.231, -2.726], [-4.154, -10.385, -2.726], [-4.154, -6.231, -2.726], [-4.154, -2.077, -2.726], [-8.308, -2.077, -2.726], [-8.308, -8.308, -1.363], [-8.308, -4.154, -1.363], [-4.154, -8.308, -1.363], [-4.154, -4.154, -1.363], [-4.154, 0.0, -1.363], [0.0, 0.0, -1.363], [-10.385, -8.308, 0.0], [-2.077, -4.154, 0.0], [-6.231, -8.308, 0.0], [-6.231, -4.154, 0.0], [-6.231, 0.0, 0.0], [-2.077, 0.0, 0.0], [-10.385, -10.385, 1.597], [-2.077, -6.231, 1.597], [-6.231, -10.385, 1.597], [-6.231, -6.231, 1.597], [-6.231, -2.077, 1.597], [-2.077, -2.077, 1.597], [-8.308, -10.385, 3.195], [-8.308, -6.231, 3.195], [-4.154, -10.385, 3.195], [-4.154, -6.231, 3.195], [-4.154, -2.077, 3.195], [-8.308, -2.077, 3.195], [-8.308, -8.308, 4.557], [-8.308, -4.154, 4.557], [-4.154, -8.308, 4.557], [-4.154, -4.154, 4.557], [-4.154, 0.0, 4.557], [0.0, 0.0, 4.557], [-10.375, -8.402, 5.968], [-2.085, -4.152, 5.914], [-6.233, -8.274, 5.952], [-6.293, -4.167, 5.942], [-6.192, 0.009, 5.916], [-2.088, -0.018, 5.934], [-6.176, -6.202, 7.643], [-6.034, -10.394, 7.51], [-10.51, -6.264, 7.483], [-2.193, -2.103, 7.584], [-6.254, -2.065, 7.547], [-10.41, -10.478, 7.676], [-9.635, -4.415, 9.701], [-4.217, -5.498, 9.242], [-4.112, -10.957, 9.373], [-8.125, -11.069, 9.495], [-4.497, -2.788, 9.55], [-8.104, -1.1, 9.508], [-8.118, -7.958, 9.496], [-4.093, -8.204, 9.616], [-10.281, -6.913, 10.334], [-6.179, -9.513, 10.356], [-2.036, -2.017, 10.403], [-10.221, -12.138, 10.454], [-6.359, -4.781, 10.577], [-8.892, -9.54, 11.802], [-4.727, -12.034, 11.89], [-3.326, -9.585, 11.771], [-7.492, -12.073, 11.831], [-3.366, -4.486, 11.716], [-8.853, -4.532, 12.076], [-4.713, -7.001, 11.931], [-4.742, -2.024, 12.026], [-7.508, -2.069, 11.871], [-7.508, -7.055, 11.887], [-10.232, -7.001, 13.072], [-6.083, -9.481, 13.068], [-1.923, -1.993, 13.125], [-10.23, -11.982, 13.118], [-6.09, -4.498, 13.186], [-6.314, -1.886, 13.89], [-6.256, -11.894, 13.842], [-10.411, -9.411, 13.806], [-6.277, -6.902, 13.872], [-2.192, -4.391, 13.84], [-8.002, -0.918, 13.864], [-8.006, -10.883, 13.822], [-3.837, -8.421, 13.807], [-7.969, -5.943, 13.904], [-3.831, -3.446, 13.85], [-8.215, -3.342, 14.554], [-4.047, -0.842, 14.532], [-4.049, -10.806, 14.484], [-8.204, -8.349, 14.498], [-4.058, -5.846, 14.5], [-6.793, -0.8, 15.947], [-6.783, -10.781, 15.916], [-10.93, -8.289, 15.893], [-6.78, -5.8, 15.948], [-2.635, -3.297, 15.939], [-5.417, -3.28, 15.8], [-1.274, -0.801, 15.811], [-9.58, -10.773, 15.791], [-5.409, -8.291, 15.776], [-9.576, -5.782, 15.776], [-4.008, -0.752, 17.234], [-4.004, -10.744, 17.207], [-8.153, -8.256, 17.208], [-4.001, -5.748, 17.205], [-8.16, -3.255, 17.227], [-4.224, -3.153, 17.895], [-8.367, -0.681, 17.904], [-8.359, -10.659, 17.88], [-4.199, -8.167, 17.876], [-8.373, -5.658, 17.872], [-5.922, -2.17, 17.904], [-5.919, -12.144, 17.901], [-10.08, -9.655, 17.88], [-5.889, -7.184, 17.87], [-1.771, -4.672, 17.875], [-6.125, -4.588, 18.552], [-1.978, -2.084, 18.573], [-10.29, -12.065, 18.574], [-6.114, -9.577, 18.549], [-10.276, -7.071, 18.54], [-4.722, -2.047, 20.002], [-4.7, -12.027, 19.999], [-8.866, -9.538, 19.955], [-4.682, -7.046, 19.977], [-8.876, -4.538, 19.97], [-3.362, -4.53, 19.831], [-7.51, -2.056, 19.876], [-7.494, -12.016, 19.86], [-3.34, -9.525, 19.858], [-7.467, -7.04, 19.782]]}}, {"contact_face": "(211)", "contact_strains_percent": [-0.6, -2.6], "area_angstrom2": 69.0, "formula": "As36B20Ga17In17Ta46", "electron_barrier_eV": 0.06, "hole_barrier_eV": 0.46, "interface_energy_J_per_m2": 1.81, "rough_electron_barriers_at_the_semiconductors_upper_and_lower_faces_from_the_field_in_its_middle_eV": [0.35, -0.24], "k_mesh": [4, 4, 1], "largest_force_eV_per_angstrom": 0.087, "relaxation_settled": true, "thickest_mixed_layer_angstrom": 1.0, "contact_atoms": 66, "contact_atoms_over_3.6_angstrom_from_the_semiconductors": 37, "structure_from_the_learned_potential": {"lattice_angstrom": [[-8.308, 0.0, 0.0], [-4.154, -8.308, 0.0], [-2.01, -2.888, 38.534]], "species": ["B", "B", "Ta", "Ta", "Ta", "Ta", "Ta", "Ta", "Ta", "Ta", "B", "B", "B", "B", "Ta", "Ta", "Ta", "Ta", "Ta", "Ta", "As", "Ta", "As", "As", "As", "In", "In", "In", "In", "As", "As", "As", "As", "Ga", "Ga", "Ga", "Ga", "In", "As", "As", "As", "As", "In", "In", "In", "In", "As", "As", "As", "As", "Ga", "Ga", "Ga", "Ga", "As", "As", "As", "As", "In", "In", "In", "In", "As", "As", "As", "As", "Ga", "Ga", "Ga", "Ga", "As", "As", "As", "As", "In", "In", "In", "In", "As", "As", "As", "As", "Ga", "Ga", "Ga", "Ga", "As", "As", "As", "As", "Ta", "Ta", "Ta", "Ta", "Ta", "Ta", "Ga", "Ta", "B", "B", "B", "B", "Ta", "Ta", "Ta", "Ta", "Ta", "Ta", "Ta", "Ta", "B", "B", "B", "B", "Ta", "Ta", "Ta", "Ta", "Ta", "Ta", "Ta", "Ta", "B", "B", "B", "B", "Ta", "Ta", "Ta", "Ta", "Ta", "Ta", "Ta", "Ta", "B", "B"], "cartesian_positions_angstrom": [[-6.15, -1.307, -16.541], [-4.084, -5.46, -16.531], [-2.278, -1.94, -16.349], [-8.502, -6.089, -16.289], [-5.724, -7.242, -15.9], [-7.795, -3.097, -15.855], [-11.24, -7.41, -15.772], [-4.998, -3.272, -15.756], [-10.545, -4.442, -15.371], [-4.309, -0.309, -15.344], [-8.74, -0.948, -15.306], [-6.647, -5.076, -15.138], [-2.128, -0.695, -14.411], [-8.352, -4.792, -14.288], [-6.578, -1.261, -14.022], [-4.427, -5.477, -13.992], [-9.918, -6.474, -13.502], [-3.543, -2.424, -13.507], [-7.07, -6.713, -13.504], [-9.122, -2.471, -13.454], [-4.55, -8.049, -13.387], [-6.435, -3.817, -13.175], [-4.67, -0.27, -12.514], [-8.562, -4.783, -12.07], [-4.41, -4.005, -11.623], [-11.445, -6.28, -11.058], [-6.438, -2.033, -10.785], [-6.67, -6.9, -10.716], [-2.188, -2.033, -10.736], [-7.786, -6.224, -8.418], [-8.404, -2.083, -8.927], [-4.264, -1.947, -8.964], [-4.678, -6.275, -8.678], [-8.199, -3.948, -7.312], [-4.278, -3.937, -7.464], [-4.066, -0.145, -7.287], [-0.125, -0.157, -7.379], [-10.352, -6.226, -8.248], [-2.111, -4.178, -6.084], [-6.191, -4.097, -5.916], [-6.268, 0.023, -6.034], [-2.066, -0.053, -5.885], [-10.385, -6.231, -4.323], [-6.231, -6.231, -4.323], [-6.231, -2.077, -4.323], [-2.077, -2.077, -4.323], [-8.308, -6.231, -2.726], [-4.154, -6.231, -2.726], [-4.154, -2.077, -2.726], [-8.308, -2.077, -2.726], [-8.308, -4.154, -1.363], [-4.154, -4.154, -1.363], [-4.154, 0.0, -1.363], [0.0, 0.0, -1.363], [-2.077, -4.154, 0.0], [-6.231, -4.154, 0.0], [-6.231, 0.0, 0.0], [-2.077, 0.0, 0.0], [-10.385, -6.231, 1.597], [-6.231, -6.231, 1.597], [-6.231, -2.077, 1.597], [-2.077, -2.077, 1.597], [-8.308, -6.231, 3.195], [-4.154, -6.231, 3.195], [-4.154, -2.077, 3.195], [-8.308, -2.077, 3.195], [-8.308, -4.154, 4.557], [-4.154, -4.154, 4.557], [-4.154, 0.0, 4.557], [0.0, 0.0, 4.557], [-2.077, -4.159, 5.868], [-6.233, -4.164, 5.935], [-6.218, 0.018, 5.951], [-2.086, -0.012, 5.943], [-2.227, -2.135, 7.496], [-10.237, -6.165, 7.518], [-6.213, -2.074, 7.544], [-6.272, -6.242, 7.559], [-4.061, -6.093, 9.007], [-8.403, -2.299, 8.998], [-4.188, -2.119, 9.25], [-8.289, -6.249, 9.301], [-0.086, -0.059, 9.952], [-4.538, -4.173, 10.687], [-7.717, -4.132, 10.732], [-4.142, -0.104, 10.797], [-5.978, -7.421, 11.376], [-6.872, -1.195, 11.655], [-10.22, -6.292, 12.009], [-1.701, -2.781, 12.506], [-6.035, -3.299, 12.992], [-4.009, -7.42, 13.086], [-2.636, -0.541, 13.367], [-3.455, -4.564, 13.393], [-5.354, -0.219, 13.43], [-8.74, -4.776, 13.443], [-6.092, -5.748, 13.987], [-8.09, -1.663, 13.986], [-4.275, -2.259, 14.197], [-10.399, -6.414, 14.264], [-5.888, -2.009, 15.024], [-3.713, -6.165, 15.113], [-2.029, -2.649, 15.296], [-8.167, -6.775, 15.366], [-5.456, -7.912, 15.662], [-7.523, -3.803, 15.708], [-4.729, -3.974, 15.778], [-10.981, -8.141, 15.79], [-4.043, -0.993, 16.222], [-10.23, -5.138, 16.239], [-8.48, -1.613, 16.47], [-6.361, -5.746, 16.573], [-1.807, -1.34, 17.335], [-8.012, -5.491, 17.381], [-6.231, -1.977, 17.608], [-4.143, -6.13, 17.615], [-9.649, -7.3, 18.052], [-3.426, -3.145, 18.043], [-8.961, -3.31, 18.094], [-6.883, -7.472, 18.098], [-8.26, -0.333, 18.524], [-6.172, -4.48, 18.551], [-4.368, -0.964, 18.786], [-10.594, -5.117, 18.785], [-6.031, -0.699, 19.668], [-3.944, -4.852, 19.659], [-2.136, -1.314, 19.938], [-8.365, -5.474, 19.941], [-5.581, -6.649, 20.374], [-7.66, -2.487, 20.377], [-4.892, -2.662, 20.403], [-11.119, -6.821, 20.402], [-8.327, -7.983, 20.842], [-2.084, -3.833, 20.811], [-0.281, -0.307, 21.113], [-6.516, -4.458, 21.119]]}, "structure_relaxed_in_r2scan": {"lattice_angstrom": [[-8.308, 0.0, 0.0], [-4.154, -8.308, 0.0], [-2.115, -2.853, 38.597]], "species": ["B", "B", "Ta", "Ta", "Ta", "Ta", "Ta", "Ta", "Ta", "Ta", "B", "B", "B", "B", "Ta", "Ta", "Ta", "Ta", "Ta", "Ta", "As", "Ta", "As", "As", "As", "In", "In", "In", "In", "As", "As", "As", "As", "Ga", "Ga", "Ga", "Ga", "In", "As", "As", "As", "As", "In", "In", "In", "In", "As", "As", "As", "As", "Ga", "Ga", "Ga", "Ga", "As", "As", "As", "As", "In", "In", "In", "In", "As", "As", "As", "As", "Ga", "Ga", "Ga", "Ga", "As", "As", "As", "As", "In", "In", "In", "In", "As", "As", "As", "As", "Ga", "Ga", "Ga", "Ga", "As", "As", "As", "As", "Ta", "Ta", "Ta", "Ta", "Ta", "Ta", "Ga", "Ta", "B", "B", "B", "B", "Ta", "Ta", "Ta", "Ta", "Ta", "Ta", "Ta", "Ta", "B", "B", "B", "B", "Ta", "Ta", "Ta", "Ta", "Ta", "Ta", "Ta", "Ta", "B", "B", "B", "B", "Ta", "Ta", "Ta", "Ta", "Ta", "Ta", "Ta", "Ta", "B", "B"], "cartesian_positions_angstrom": [[-6.067, -1.345, -16.608], [-4.008, -5.498, -16.601], [-2.16, -1.988, -16.413], [-8.386, -6.143, -16.396], [-5.622, -7.281, -15.974], [-7.69, -3.17, -15.964], [-11.139, -7.464, -15.91], [-4.903, -3.314, -15.864], [-10.437, -4.474, -15.468], [-4.193, -0.373, -15.451], [-8.607, -1.021, -15.422], [-6.505, -5.115, -15.247], [-2.028, -0.745, -14.468], [-8.219, -4.839, -14.393], [-6.462, -1.312, -14.128], [-4.292, -5.508, -14.081], [-9.723, -6.561, -13.736], [-3.447, -2.507, -13.595], [-6.935, -6.734, -13.553], [-9.011, -2.52, -13.546], [-4.441, -8.088, -13.52], [-6.334, -3.85, -13.258], [-4.535, -0.341, -12.628], [-8.492, -4.844, -12.168], [-4.315, -4.111, -11.643], [-11.424, -6.48, -11.512], [-6.415, -2.118, -10.736], [-6.366, -6.677, -10.609], [-2.204, -2.124, -10.792], [-8.017, -6.187, -8.488], [-8.446, -2.056, -8.886], [-4.248, -1.966, -8.925], [-4.635, -6.19, -8.417], [-8.336, -3.985, -7.297], [-4.262, -3.954, -7.34], [-4.14, -0.092, -7.291], [-0.134, -0.104, -7.287], [-10.457, -6.538, -9.018], [-2.141, -4.13, -5.975], [-6.28, -4.092, -5.907], [-6.282, -0.009, -5.969], [-2.132, -0.043, -5.867], [-10.385, -6.231, -4.323], [-6.231, -6.231, -4.323], [-6.231, -2.077, -4.323], [-2.077, -2.077, -4.323], [-8.308, -6.231, -2.726], [-4.154, -6.231, -2.726], [-4.154, -2.077, -2.726], [-8.308, -2.077, -2.726], [-8.308, -4.154, -1.363], [-4.154, -4.154, -1.363], [-4.154, 0.0, -1.363], [0.0, 0.0, -1.363], [-2.077, -4.154, 0.0], [-6.231, -4.154, 0.0], [-6.231, 0.0, 0.0], [-2.077, 0.0, 0.0], [-10.385, -6.231, 1.597], [-6.231, -6.231, 1.597], [-6.231, -2.077, 1.597], [-2.077, -2.077, 1.597], [-8.308, -6.231, 3.195], [-4.154, -6.231, 3.195], [-4.154, -2.077, 3.195], [-8.308, -2.077, 3.195], [-8.308, -4.154, 4.557], [-4.154, -4.154, 4.557], [-4.154, 0.0, 4.557], [0.0, 0.0, 4.557], [-2.074, -4.144, 5.865], [-6.236, -4.138, 5.933], [-6.222, 0.021, 5.951], [-2.08, -0.009, 5.931], [-2.209, -2.121, 7.503], [-10.208, -6.154, 7.515], [-6.244, -2.059, 7.576], [-6.238, -6.234, 7.536], [-4.043, -6.065, 8.993], [-8.423, -2.338, 9.056], [-4.179, -2.101, 9.242], [-8.241, -6.268, 9.285], [-0.081, -0.046, 9.947], [-4.59, -4.177, 10.673], [-7.618, -4.239, 10.78], [-4.097, -0.103, 10.814], [-5.973, -7.365, 11.362], [-6.912, -1.174, 11.658], [-10.278, -6.282, 12.02], [-1.762, -2.724, 12.508], [-6.003, -3.278, 12.964], [-4.06, -7.434, 13.065], [-2.65, -0.447, 13.381], [-3.496, -4.54, 13.41], [-5.354, -0.245, 13.443], [-8.819, -4.744, 13.474], [-6.113, -5.744, 13.954], [-8.109, -1.7, 13.961], [-4.253, -2.259, 14.18], [-10.412, -6.432, 14.239], [-5.91, -2.006, 15.034], [-3.773, -6.17, 15.104], [-2.054, -2.63, 15.307], [-8.204, -6.769, 15.363], [-5.467, -7.956, 15.682], [-7.522, -3.828, 15.699], [-4.731, -3.958, 15.78], [-10.998, -8.132, 15.772], [-4.059, -0.994, 16.194], [-10.266, -5.15, 16.226], [-8.46, -1.631, 16.422], [-6.336, -5.774, 16.52], [-1.841, -1.346, 17.342], [-8.049, -5.499, 17.386], [-6.224, -1.985, 17.599], [-4.146, -6.138, 17.621], [-9.657, -7.326, 18.032], [-3.43, -3.167, 18.042], [-8.967, -3.319, 18.058], [-6.886, -7.467, 18.077], [-8.265, -0.36, 18.488], [-6.179, -4.499, 18.515], [-4.339, -0.979, 18.74], [-10.561, -5.134, 18.731], [-6.053, -0.704, 19.666], [-3.974, -4.86, 19.659], [-2.132, -1.317, 19.922], [-8.354, -5.473, 19.933], [-5.578, -6.669, 20.348], [-7.652, -2.513, 20.339], [-4.892, -2.66, 20.378], [-11.117, -6.821, 20.367], [-8.323, -8.004, 20.794], [-2.088, -3.857, 20.757], [-0.246, -0.316, 21.059], [-6.485, -4.47, 21.079]]}}], "notes_on_the_results": {"notes": ["in cell 1 the two interfaces together are rich in the semiconductor's anions, as the search could choose among a face's endings and add atoms; a real contact with fewer to draw on could have another barrier", "at electron barriers under 0.17 eV the Fermi level is inside r²SCAN's own conduction band, whose electrons may hold the barrier up", "the search could add or remove atoms at the chemical potentials given, as if from a reservoir, and the interface energy includes what that gained; had the two crystals been their only source, with pure elements left over or the alloy's proportions shifted, the same cells would give 1.90 J/m², or less if those elements reacted in turn", "along (001) this ordered alloy is a stack of pure planes, and the search tried only three of each face's four endings, so which parent compound's layer meets the contact, and a surplus of up to a plane, may come from that limit or from only a slight preference", "the calculated gap is 0.2 to 0.4 eV narrower than the measured one"]}, "run_times": ["structure search with the learned potential PET-MAD, 4 runs (136 to 200 atoms): 769 to 1,218 s each on 16 vCPUs (AMD EPYC).", "r²SCAN relaxation in our DFT code, 2 runs (196 to 200 atoms): 386 to 623 s each on 60 vCPUs (AMD EPYC, Intel Xeon).", "r²SCAN single point in our DFT code (200 atoms): 878 s on 60 vCPUs (Intel Xeon).", "r²SCAN relaxation in our DFT code, 2 runs (136 to 138 atoms): 304 to 371 s each on 16 vCPUs (AMD EPYC).", "r²SCAN single point in our DFT code, 2 runs (136 to 138 atoms): 290 to 850 s each on 16 vCPUs (Intel Xeon).", "r²SCAN single point in our DFT code (196 atoms): 119 s on 60 vCPUs (AMD EPYC)."]}